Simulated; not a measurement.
{"formula": "Cu2FeTi3S8", "space_group": "R-3m", "property": "altermagnetism and spin splitting", "method": {"name": "r²SCAN", "program": "dft", "known_error": "Its classing of a given order agreed with a second analysis for all 137 antiferromagnets in our tests, so it is as sure as the calculated order and structure."}, "notes": ["The remaining notes are on the crystal's structure and ground state.", "Without a U, r²SCAN can turn an insulating sulfide or selenide with moments into a metal, as r²SCAN did GaV₄S₈ in our tests, though most such metals had no gap in HSE06 either.", "r²SCAN can give a metal moments that are too large, or that the real one lacks, and can choose the wrong order."], "caution": "The crystal's structure or ground state is in some doubt; see the notes after the results.", "structure": {"cell": {"a": 7.035, "c": 17.372}, "sites": [["Cu", "6c", 0, 0, 0.3765], ["Fe", "3a", 0, 0, 0], ["Ti", "9d", 0.5, 0, 0.5], ["S", "6c", 0, 0, 0.2462], ["S", "18h", 0.1596, 0.8404, 0.0861]], "relaxed_in": "r²SCAN", "starting_structure": "a calculated one from the Materials Project"}, "values": {"is_altermagnet": false, "largest_spin_moment_within_a_sphere_μB": 3.54}, "ground_state": {"method": "r²SCAN", "program": "dft", "energy_above_hull_meV_per_atom": 16, "magnetic_order": "antiferromagnetic"}, "notes_on_the_results": {"notes": ["In the calculated order, spins are opposed in 2/3 of the Fe–Fe pairs at 7.03 Å and in 2/3 at 7.07 Å. The real crystal's pattern can be another.", "It isn't an altermagnet, since a translation takes one spin's atoms to the other's, which makes the two spins' bands the same at every k-point. None of the orders that were searched is one.", "The remaining notes are on the crystal's structure and ground state.", "In its magnetic order, a distortion strains the crystal by up to 0.3% and shifts atoms by up to 0.01 Å, which is averaged out in the structure that is given."]}}